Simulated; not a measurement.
{"material": "amorphous Si₇₆N₂₄ at 2.463 g/cm³", "family": "covalent amorphous films", "design": {"base": "Si", "second": "N", "second_percent": 24, "third": null, "third_percent": 0, "fourth": null, "fourth_percent": 0, "packing": 97}, "nominal_atomic_percent": {"N": 24.0, "Si": 76.0}, "method": "One cell of this glass, which learned potentials quenched from the melt and DFT then relaxed. One cell's values scatter about the glass's. Springs hindered gas molecules from forming while it was hot, and where there is Si they also hinder any O from bonding to C or H. The density is an input. So fast a quench leaves far more dangling bonds than a real film has, and the composition may really crystallise or unmix. VASP then calculated the cells in r²SCAN+rVV10 at one k-point, without spin. A cell counts as relaxed if no force is over 0.15 eV/Å. A learned potential proposes how the ions follow a strain or a field, and directions in which it slides are pinned. That can leave one cell's modulus a fifth too high. The moduli are Voigt's averages, an upper bound. Neighbours are counted within 0.4 Å of the sum of their covalent radii but not across four-membered rings, and their means are over the atoms other than hydrogen. The mean bond length averages each kind of bond's median, and leaves out bonds to hydrogen. The formation energy is from the elements' crystals and molecules, whose runs had their own cutoff and k-meshes, with no correction. The electrons' responses are plain r²SCAN's. The spectrum is of independent electrons on a finer mesh, with the empty bands raised by HSE06's shift. The index is at 633 nm, from ε∞ in a finite field, with that spectrum's dispersion. A defect's absorption can pull a cell's index below √ε∞.", "check_against_measurements": {"summary": "Against measurements on deposited films, at their measured densities, this method's mean error, and its root-mean-square error in a change, were: Young's modulus 15% high and 31% (9 cases, and 4 with no value); index 31% high and 76% (10 cases, and 7 with no value); dielectric constant κ 4% low and 23% (13 cases, and 1 with no value). Over amorphous materials of all sorts, they were 1% high and 2% for 50 bond lengths, and 1% high and 13% for 53 coordination numbers. The index did no better than predicting no change. No formation energy or thermal conductivity was compared.", "properties": {"Young's modulus": {"bar": "missed, with an error in a change of 31%, against a bar of 22% and 143% for predicting no change", "least_change_taken_as_resolved": "37%"}, "dielectric constant κ": {"bar": "missed, with an error in a change of 23%, against a bar of 15% and 40% for predicting no change", "least_change_taken_as_resolved": "27%"}, "mean bond length": {"bar": "missed, with an error in a change of 2.7% among films, against a bar of 2% and 22% for predicting no change", "least_change_taken_as_resolved": "4%"}, "mean coordination number": {"bar": "missed, with an error in a change of 13% (15% among films), against a bar of 10% and 69% for predicting no change", "least_change_taken_as_resolved": "17%"}}, "failed": {"refractive index": "an error in a change of 76%, against a bar of 3.5% and 18% for predicting no change"}}, "atoms_in_the_cell": {"N": 24, "Si": 76}, "density_g_per_cm3": 2.463, "youngs_modulus_gpa": 154.884, "mean_coordination": 3.74, "mean_bond_length_angstrom": 2.12, "formation_energy_ev_per_atom": -0.252, "pressure_gpa": -0.239, "static_dielectric_constant": 12.375, "refractive_index": 3.655, "bulk_modulus_gpa": 96.091, "shear_modulus_gpa": 62.892, "electronic_dielectric_constant": 10.34, "hse06_gap_between_levels_at_gamma_ev": 1.505, "failures": [], "structure_from_the_learned_potential": {"cubic_cell_side_angstrom": 11.854, "positions_angstrom": {"N": [[3.257, 10.569, 4.252], [7.466, 4.519, 4.797], [6.588, 2.137, 3.614], [4.758, 0.124, 6.153], [5.284, 9.302, 5.663], [11.158, 1.644, 5.25], [9.07, 0.806, 3.526], [4.764, 11.134, 1.931], [5.655, 2.839, 6.208], [2.234, 10.108, 1.654], [3.862, 2.961, 4.025], [7.288, 10.968, 6.865], [5.554, 4.586, 2.677], [7.219, 0.269, 1.534], [3.176, 0.184, 11.695], [1.093, 3.035, 3.54], [4.868, 1.939, 1.393], [9.84, 11.229, 5.92], [6.691, 11.115, 4.053], [5.7, 0.06, 11.068], [2.461, 10.591, 7.028], [2.135, 1.005, 5.255], [2.569, 0.92, 2.497], [8.359, 1.991, 5.841]], "Si": [[5.857, 10.118, 2.807], [9.952, 7.684, 1.978], [7.188, 5.068, 3.151], [1.567, 7.107, 0.086], [10.422, 3.083, 10.457], [4.325, 5.775, 2.201], [6.033, 10.88, 5.674], [2.42, 1.994, 3.847], [8.755, 10.042, 6.55], [2.052, 4.002, 6.912], [7.042, 2.861, 5.132], [9.762, 9.455, 8.615], [2.689, 10.346, 0.029], [4.21, 3.718, 5.64], [7.9, 7.327, 3.159], [1.405, 8.609, 2.05], [11.397, 11.001, 6.697], [5.189, 7.082, 0.478], [9.967, 5.258, 9.839], [6.414, 8.073, 8.597], [2.305, 5.18, 1.232], [5.614, 0.406, 0.94], [9.294, 2.427, 0.501], [7.929, 9.178, 9.997], [3.265, 6.952, 7.509], [7.397, 0.629, 3.216], [11.182, 9.468, 2.798], [3.19, 1.536, 0.989], [8.739, 4.438, 1.489], [3.879, 4.083, 10.146], [8.456, 4.729, 8.01], [3.021, 7.41, 3.568], [3.101, 10.53, 8.698], [5.877, 5.396, 10.728], [8.525, 7.956, 0.064], [11.819, 0.084, 11.014], [0.705, 2.287, 10.479], [8.285, 7.872, 5.39], [4.346, 9.149, 4.207], [9.574, 0.915, 5.169], [3.543, 8.243, 11.215], [6.17, 7.937, 6.275], [1.145, 9.364, 6.785], [5.037, 5.875, 6.483], [8.546, 0.224, 0.359], [2.349, 3.328, 11.739], [1.335, 2.126, 8.138], [7.238, 11.443, 10.341], [8.519, 2.345, 7.568], [2.278, 5.355, 8.848], [10.689, 5.48, 2.388], [3.754, 2.109, 8.843], [0.115, 8.52, 8.843], [3.164, 11.164, 2.647], [0.858, 5.426, 5.38], [0.647, 1.023, 6.16], [3.147, 11.5, 5.703], [4.159, 0.288, 10.221], [8.214, 5.676, 11.432], [1.051, 4.735, 3.097], [6.385, 5.732, 8.462], [6.786, 8.463, 1.48], [4.152, 8.496, 8.992], [1.211, 10.221, 10.064], [5.197, 2.862, 2.852], [10.55, 1.934, 8.459], [11.301, 2.749, 3.935], [10.707, 11.23, 1.172], [10.756, 11.538, 8.971], [5.245, 1.452, 7.188], [8.624, 5.46, 5.783], [0.337, 6.42, 9.917], [10.284, 1.375, 2.343], [10.565, 4.911, 4.658], [1.907, 7.468, 5.667], [7.178, 0.421, 8.097]]}}, "structure_relaxed_by_dft": {"cubic_cell_side_angstrom": 11.854, "positions_angstrom": {"N": [[3.288, 10.584, 4.266], [7.488, 4.584, 4.788], [6.612, 2.172, 3.588], [4.802, 0.129, 6.19], [5.289, 9.31, 5.662], [11.166, 1.706, 5.339], [9.096, 0.821, 3.542], [4.758, 11.155, 1.952], [5.686, 2.86, 6.172], [2.215, 10.12, 1.674], [3.878, 2.968, 4.023], [7.336, 10.952, 6.865], [5.553, 4.604, 2.691], [7.204, 0.278, 1.552], [3.15, 0.161, 11.702], [1.116, 3.047, 3.59], [4.834, 1.968, 1.363], [9.869, 11.232, 5.921], [6.69, 11.14, 4.05], [5.681, 0.02, 11.088], [2.489, 10.589, 7.041], [2.157, 1.009, 5.272], [2.569, 0.935, 2.506], [8.388, 2.059, 5.811]], "Si": [[5.882, 10.142, 2.788], [10.008, 7.654, 1.931], [7.19, 5.112, 3.132], [1.579, 7.103, 0.103], [10.241, 2.957, 10.4], [4.324, 5.772, 2.19], [6.061, 10.879, 5.674], [2.433, 1.995, 3.863], [8.798, 10.003, 6.513], [2.106, 4.025, 6.887], [7.061, 2.923, 5.089], [9.765, 9.339, 8.58], [2.701, 10.302, 0.045], [4.236, 3.746, 5.619], [7.931, 7.353, 3.085], [1.378, 8.62, 2.051], [11.419, 11.058, 6.732], [5.214, 7.066, 0.486], [9.96, 5.222, 9.853], [6.401, 8.051, 8.609], [2.318, 5.138, 1.188], [5.593, 0.422, 0.953], [9.321, 2.436, 0.59], [7.961, 9.108, 9.976], [3.273, 6.985, 7.519], [7.416, 0.652, 3.224], [11.151, 9.483, 2.797], [3.141, 1.538, 0.971], [8.727, 4.454, 1.505], [3.835, 4.068, 10.164], [8.497, 4.989, 7.957], [3.033, 7.422, 3.558], [3.108, 10.523, 8.712], [5.862, 5.334, 10.764], [8.544, 7.932, 0.04], [11.833, 0.012, 10.931], [0.567, 2.216, 10.292], [8.263, 7.945, 5.3], [4.367, 9.172, 4.19], [9.611, 0.919, 5.182], [3.576, 8.219, 11.244], [6.176, 7.954, 6.286], [1.14, 9.378, 6.801], [5.039, 5.894, 6.487], [8.531, 0.255, 0.38], [2.19, 3.277, 11.673], [1.547, 2.104, 8.138], [7.202, 11.363, 10.368], [8.81, 2.777, 7.321], [2.293, 5.371, 8.826], [10.708, 5.457, 2.381], [3.837, 2.086, 8.862], [0.13, 8.465, 8.837], [3.158, 11.175, 2.658], [0.901, 5.439, 5.359], [0.687, 1.062, 6.215], [3.18, 11.509, 5.719], [4.142, 0.251, 10.243], [8.202, 5.658, 11.431], [1.074, 4.728, 3.065], [6.331, 5.709, 8.495], [6.798, 8.497, 1.438], [4.166, 8.506, 9.015], [1.253, 10.122, 10.096], [5.197, 2.876, 2.83], [9.34, 1.377, 8.899], [11.32, 2.767, 3.978], [10.721, 11.24, 1.151], [10.702, 11.409, 8.972], [5.337, 1.48, 7.177], [8.653, 5.596, 5.717], [0.356, 6.372, 9.938], [10.348, 1.381, 2.373], [10.59, 4.96, 4.653], [1.914, 7.491, 5.661], [7.218, 0.347, 8.143]]}}, "run_times": ["melt and quenches on learned NEPs in LAMMPS, and an anneal on PET-MAD-S 1.6, 6 runs (100 atoms): 4,348 to 5,215 s each on 4 vCPUs (AMD EPYC).", "r²SCAN+rVV10 relaxation in VASP, 6 runs (100 atoms): 328 to 1,370 s each on 16 vCPUs (AMD EPYC).", "r²SCAN response to a field in VASP, 2 runs (100 atoms): 1,369 to 2,099 s each on 16 vCPUs (AMD EPYC).", "r²SCAN+rVV10 force constants in VASP, 2 runs (100 atoms): 453 to 658 s each on 16 vCPUs (AMD EPYC, Intel Xeon).", "r²SCAN+rVV10 elastic constants in VASP, 6 runs (100 atoms): 858 to 1,195 s each on 16 vCPUs (AMD EPYC, Intel Xeon).", "HSE06 levels in VASP, 4 runs (100 atoms): 114 to 161 s each on 16 vCPUs (AMD EPYC, Intel Xeon).", "r²SCAN optical spectrum in VASP, 4 runs (100 atoms): 424 to 1,062 s each on 16 vCPUs (AMD EPYC).", "r²SCAN response to a field in VASP, with no result, 2 runs: 55 to 114 s each on 16 vCPUs (AMD EPYC)."]}